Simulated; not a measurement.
{"formula": "MnBr2F8", "space_group": "P-1", "property": "effective masses", "method": {"name": "r²SCAN+rVV10 without spin–orbit coupling or phonons, as the bare bands' conductivity masses, averaged over each edge's carriers at 300 K", "program": "The DFT code and BoltzTraP2 26.3.1"}, "notes": ["A carrier's mass is the harmonic mean over directions.", "The distance to the next band is the least at one k-point, among the states within 0.1 eV of the edge.", "A density-of-states mass is that of one band with both spins which would hold as many carriers.", "The moments are held in their order, which a real crystal may have lost at 300 K. Another order, even of nearly the same energy, can halve or double a heavy mass.", "Coordinates of k are in the reciprocal axes of the conventional cell.", "The remaining notes are on the crystal's structure and ground state.", "Without a U, the gap in r²SCAN+rVV10 of a compound with moments on an open d shell can be several times too narrow.", "r²SCAN+rVV10 can choose the wrong magnetic order, or give one to a crystal that really has none."], "caution": "Some of these results are doubtful; see the notes after them.", "structure": {"cell": {"a": 4.889, "b": 5.565, "c": 6.452, "alpha": 112.21, "beta": 96.29, "gamma": 98.89}, "sites": [["Mn", "1a", 0, 0, 0], ["Br", "2i", 0.2442, 0.201, 0.5755], ["F", "2i", 0.1606, 0.7694, 0.8077], ["F", "2i", 0.2002, 0.2982, 0.8751], ["F", "2i", 0.2968, 0.0646, 0.2472], ["F", "2i", 0.3756, 0.6063, 0.3371]], "relaxed_in": "r²SCAN+rVV10", "starting_structure": "a calculated one from the Alexandria database"}, "values": {"electron_mass_mₑ": 11, "electron_masses_by_direction_mₑ": {"at 23° from [111]": 5.7, "at 12° from [01−1]": 16, "at 9° from [1−1−1]": 36}, "electron_density_of_states_mass_mₑ": 9.6, "effective_density_of_conduction_states_at_300_K_per_cm3": 7.4e+20, "conduction_bottom_at": "near k = (−0.23, 0.08, 0.27)", "distance_to_the_next_conduction_band_of_its_spin_eV": 1.28, "distance_to_the_conduction_bottom_of_the_other_spin_eV": 0.81, "hole_mass_mₑ": 8.1, "hole_masses_by_direction_mₑ": {"at 22° from [111]": 3.7, "at 9° from c": 14, "at 14° from [1−10]": 34}, "hole_density_of_states_mass_mₑ": 8.2, "effective_density_of_valence_states_at_300_K_per_cm3": 5.9e+20, "valence_top_at": "near k = (0.2, 0.49, −0.27)", "distance_to_the_next_valence_band_of_its_spin_eV": 0.08, "distance_to_the_valence_top_of_the_other_spin_eV": 0.87}, "ground_state": {"method": "r²SCAN+rVV10", "program": "dft", "energy_above_hull_meV_per_atom": 225, "magnetic_order": "ferromagnetic", "kind_of_order_is_decided_in_this_method": false}, "notes_on_the_results": {"notes": ["The gap of these bands, 1.03 eV, is well under HSE06's, 2.00, but HSE06 can overstate the gaps of such compounds, so either may be the nearer.", "The remaining notes are on the crystal's structure and ground state.", "The crystal's relaxation moved far from the starting structure.", "The magnetic order is undecided, since the lowest states are too close to rank with confidence."], "on_the_method": {"known_error": "We have no test on magnets or on bands as narrow as its electrons' and holes', whose masses depend strongly on the functional, and whose real carriers often hop as small polarons."}}, "run_times": {"this_property": ["r²SCAN+rVV10 single point with band energies, 5 runs (11 atoms, 288 k-points, spin-polarised): from 8 s (bands at 2 k-points) to 22 s (bands at 320 k-points) on 16 vCPUs, summing to 74 s.", "BoltzTraP2, band interpolation and Boltzmann transport (11 atoms, 4 bands, 413 irreducible k-points): 9 s on 4 vCPUs (AMD EPYC).", "Together these used 20 vCPU-minutes."]}}